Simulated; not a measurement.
{"material": "amorphous Si₉₄La₆ oxynitride with 83% N", "family": "silicate glasses and oxynitrides", "design": {"base": "Si", "second": "La", "second_percent": 6, "third": null, "third_percent": 0, "fourth": null, "fourth_percent": 0, "nitrogen": 83}, "nominal_atomic_percent": {"La": 2.51, "N": 48.3, "O": 9.89, "Si": 39.29}, "method": "One cell of this glass, which learned potentials quenched from the melt and DFT then relaxed. One cell's values scatter about the glass's. Springs kept the hot anions from pairing. So fast a quench leaves more disorder than a real glass has, and the composition may really crystallise or unmix. VASP then calculated the cells in r²SCAN+rVV10 at one k-point, without spin. A cell counts as relaxed if no force is over 0.15 eV/Å. A learned potential proposes how the ions follow a strain or a field, and directions in which it slides are pinned. That can leave one cell's modulus a fifth too high. The moduli are Voigt's averages, an upper bound. Neighbours are counted within 1.32 times the cation's usual distance to its three nearest anions, and their means are over the cations. The mean bond length averages each kind of bond's median. The formation energy is from the elements' crystals and molecules, whose runs had their own cutoff and k-meshes, with no correction. The electrons' responses are plain r²SCAN's. The spectrum is of independent electrons on a finer mesh, with the empty bands raised by HSE06's shift. Tauc's line is fitted where α is 30,000 to 200,000 per cm, and no gap is given where it ends well below the cells' lowest transitions. The index is at 633 nm, from ε∞ in a finite field, with that spectrum's dispersion.", "check_against_measurements": {"summary": "Against measurements on dense films and bulk glasses of oxides and oxynitrides, this method's mean error, and its root-mean-square error in a change, were: density 1% low and 5% (45 cases); Young's modulus 18% low and 21% (29 cases); index 1% high and 3% (34 cases); dielectric constant κ 3% low and 37% (76 cases); Tauc gap 13% low and 23% (31 cases, and 1 with no value). Over amorphous materials of all sorts, they were 1% high and 2% for 50 bond lengths, and 1% high and 13% for 53 coordination numbers. No formation energy or thermal conductivity was compared.", "properties": {"density": {"bar": "met", "least_change_taken_as_resolved": "12%"}, "Young's modulus": {"bar": "missed, with an error in a change of 21% (23% among films), against a bar of 11% and 64% for predicting no change", "least_change_taken_as_resolved": "26%"}, "refractive index": {"bar": "missed, with an error in a change of 4.1% among films, against a bar of 3.5% and 19% for predicting no change", "least_change_taken_as_resolved": "7%"}, "dielectric constant κ": {"bar": "missed, with an error in a change of 37% (45% among films), against a bar of 15% and 90% for predicting no change", "least_change_taken_as_resolved": "45%"}, "Tauc gap": {"bar": "missed, with an error in a change of 23%, against a bar of 9% and 39% for predicting no change", "least_change_taken_as_resolved": "26%"}, "mean bond length": {"bar": "missed, with an error in a change of 2.7% among films, against a bar of 2% and 22% for predicting no change", "least_change_taken_as_resolved": "4%"}, "mean coordination number": {"bar": "missed, with an error in a change of 13% (15% among films), against a bar of 10% and 69% for predicting no change", "least_change_taken_as_resolved": "17%"}}}, "atoms_in_the_cell": {"La": 3, "N": 47, "O": 10, "Si": 38}, "density_g_per_cm3": 3.463, "youngs_modulus_gpa": 219.548, "mean_coordination": 4.268, "mean_bond_length_angstrom": 1.858, "formation_energy_ev_per_atom": -1.449, "static_dielectric_constant": 9.615, "refractive_index": 2.028, "tauc_gap_ev": 4.722, "bulk_modulus_gpa": 146.614, "shear_modulus_gpa": 87.789, "electronic_dielectric_constant": 4.001, "hse06_gap_between_levels_at_gamma_ev": 4.11, "failures": [], "structure_from_the_learned_potential": {"cubic_cell_side_angstrom": 10.349, "positions_angstrom": {"La": [[7.089, 6.665, 1.01], [8.437, 4.422, 6.844], [5.407, 7.071, 4.652]], "N": [[0.362, 7.358, 3.984], [1.906, 4.255, 5.129], [0.495, 3.612, 0.143], [5.086, 1.647, 0.397], [9.73, 1.418, 1.169], [9.526, 4.881, 4.58], [9.247, 5.585, 8.814], [9.73, 0.523, 3.952], [7.575, 2.629, 0.052], [9.629, 1.313, 8.914], [5.102, 3.333, 6.176], [6.25, 9.248, 1.223], [3.634, 1.484, 4.794], [1.388, 6.256, 9.222], [0.864, 2.801, 2.975], [0.881, 3.767, 7.819], [10.342, 2.354, 5.823], [7.608, 1.957, 5.275], [0.829, 7.884, 1.19], [9.156, 5.976, 2.002], [6.841, 5.459, 3.378], [1.568, 5.379, 2.481], [4.965, 9.654, 3.351], [9.824, 8.492, 8.796], [7.338, 0.965, 2.51], [4.695, 9.845, 9.218], [5.608, 4.411, 1.12], [3.012, 3.502, 0.978], [3.301, 9.108, 1.034], [4.092, 4.542, 3.71], [4.973, 3.941, 9.127], [8.759, 10.14, 6.577], [6.054, 5.691, 6.984], [7.332, 2.667, 7.803], [3.013, 6.826, 4.606], [7.062, 0.204, 9.099], [2.228, 1.08, 10.076], [8.27, 3.258, 2.751], [2.184, 8.664, 8.898], [6.335, 8.609, 6.921], [5.415, 0.872, 6.881], [2.38, 9.31, 3.63], [5.692, 2.813, 3.519], [3.25, 5.306, 7.497], [8.719, 7.266, 6.344], [7.345, 8.871, 4.256], [0.94, 0.331, 7.45]], "O": [[3.328, 1.241, 2.321], [4.536, 7.316, 8.472], [2.734, 2.084, 7.157], [1.379, 8.395, 6.147], [5.031, 7.159, 2.23], [3.638, 6.059, 10.338], [1.115, 0.126, 1.879], [0.621, 6.019, 6.508], [3.37, 9.85, 6.671], [7.307, 7.277, 8.879]], "Si": [[5.858, 9.979, 7.926], [0.324, 6.628, 2.353], [3.4, 1.841, 0.829], [3.791, 1.074, 6.431], [1.958, 9.368, 7.272], [9.764, 10.13, 8.008], [7.935, 1.693, 9.003], [9.177, 1.068, 5.378], [4.851, 4.53, 7.444], [1.858, 8.031, 4.619], [6.397, 2.178, 6.518], [8.879, 7.134, 8.21], [8.467, 4.916, 3.16], [0.851, 7.815, 9.737], [4.724, 8.699, 1.892], [0.474, 3.493, 4.539], [5.609, 4.38, 2.855], [4.117, 4.564, 0.215], [1.422, 3.861, 1.656], [0.173, 1.163, 2.688], [4.407, 3.05, 4.595], [5.861, 0.115, 0.005], [5.944, 3.093, 10.314], [6.704, 9.828, 2.996], [1.077, 2.088, 7.185], [2.619, 5.356, 3.919], [3.573, 0.273, 3.588], [0.399, 4.793, 9.181], [1.843, 9.092, 1.976], [1.77, 4.849, 6.741], [8.256, 2.079, 1.51], [7.229, 2.222, 3.66], [9.982, 6.505, 5.286], [0.412, 1.813, 10.214], [3.123, 6.479, 8.814], [6.013, 7.144, 7.815], [3.099, 9.826, 9.821], [7.835, 8.792, 5.874]]}}, "structure_relaxed_by_dft": {"cubic_cell_side_angstrom": 10.335, "positions_angstrom": {"La": [[7.09, 6.667, 1.001], [8.511, 4.365, 6.857], [5.394, 7.061, 4.656]], "N": [[0.348, 7.351, 3.982], [1.906, 4.242, 5.125], [0.509, 3.606, 0.15], [5.083, 1.646, 0.374], [9.714, 1.409, 1.163], [9.52, 4.872, 4.565], [9.226, 5.585, 8.843], [9.728, 0.489, 3.942], [7.566, 2.626, 0.047], [9.615, 1.319, 8.898], [5.078, 3.322, 6.178], [6.238, 9.229, 1.216], [3.618, 1.484, 4.786], [1.383, 6.249, 9.207], [0.86, 2.791, 2.97], [0.853, 3.766, 7.808], [10.318, 2.353, 5.816], [7.608, 1.952, 5.269], [0.837, 7.875, 1.193], [9.138, 5.972, 1.996], [6.836, 5.464, 3.377], [1.558, 5.378, 2.489], [4.961, 9.627, 3.351], [9.806, 8.487, 8.786], [7.33, 0.954, 2.512], [4.684, 9.831, 9.196], [5.605, 4.415, 1.126], [3.016, 3.508, 0.981], [3.299, 9.105, 1.031], [4.087, 4.547, 3.706], [4.978, 3.97, 9.12], [8.751, 10.117, 6.555], [6.06, 5.675, 6.966], [7.311, 2.67, 7.794], [3.0, 6.83, 4.602], [7.05, 0.199, 9.074], [2.211, 1.082, 10.068], [8.25, 3.256, 2.737], [2.183, 8.646, 8.88], [6.33, 8.586, 6.897], [5.414, 0.862, 6.855], [2.367, 9.302, 3.626], [5.689, 2.82, 3.531], [3.24, 5.299, 7.496], [8.712, 7.248, 6.348], [7.348, 8.832, 4.233], [0.937, 0.336, 7.44]], "O": [[3.342, 1.243, 2.313], [4.538, 7.304, 8.462], [2.732, 2.092, 7.153], [1.364, 8.383, 6.143], [5.014, 7.131, 2.218], [3.623, 6.073, 0.003], [1.13, 0.14, 1.864], [0.611, 6.001, 6.501], [3.363, 9.841, 6.669], [7.286, 7.263, 8.876]], "Si": [[5.842, 9.953, 7.902], [0.319, 6.625, 2.354], [3.404, 1.848, 0.822], [3.788, 1.079, 6.423], [1.949, 9.354, 7.265], [9.741, 10.121, 7.991], [7.918, 1.69, 8.988], [9.173, 1.054, 5.36], [4.851, 4.529, 7.437], [1.839, 8.029, 4.613], [6.388, 2.179, 6.502], [8.864, 7.121, 8.206], [8.452, 4.909, 3.153], [0.846, 7.802, 9.725], [4.713, 8.674, 1.883], [0.472, 3.487, 4.526], [5.605, 4.384, 2.859], [4.116, 4.581, 0.226], [1.426, 3.861, 1.66], [0.172, 1.153, 2.682], [4.388, 3.052, 4.591], [5.853, 0.11, 10.332], [5.941, 3.098, 10.294], [6.697, 9.799, 2.982], [1.073, 2.083, 7.18], [2.614, 5.355, 3.92], [3.571, 0.27, 3.582], [0.395, 4.788, 9.189], [1.842, 9.087, 1.974], [1.771, 4.84, 6.736], [8.24, 2.068, 1.504], [7.22, 2.216, 3.655], [9.96, 6.497, 5.282], [0.418, 1.805, 10.197], [3.113, 6.483, 8.805], [6.008, 7.129, 7.796], [3.091, 9.819, 9.803], [7.83, 8.77, 5.858]]}}, "run_times": ["melt and quench on the learned potential PET-MAD-S 1.6 (with VASP's single points, to correct its pressure), 6 runs (98 to 105 atoms): 3,970 to 7,146 s each on 4 vCPUs (AMD EPYC, Intel Xeon).", "r²SCAN+rVV10 relaxation in VASP, 6 runs (98 to 105 atoms): 188 to 779 s each on 16 vCPUs (AMD EPYC, Intel Xeon).", "r²SCAN response to a field in VASP, 4 runs (98 to 103 atoms): 873 to 1,843 s each on 16 vCPUs (AMD EPYC, Intel Xeon).", "r²SCAN+rVV10 force constants in VASP, 4 runs (98 to 103 atoms): 580 to 674 s each on 16 vCPUs (AMD EPYC, Intel Xeon).", "r²SCAN+rVV10 elastic constants in VASP, 6 runs (98 to 105 atoms): 533 to 1,214 s each on 16 vCPUs (AMD EPYC, Intel Xeon).", "HSE06 levels in VASP, 4 runs (98 to 103 atoms): 143 to 181 s each on 16 vCPUs (AMD EPYC, Intel Xeon).", "r²SCAN optical spectrum in VASP, 4 runs (98 to 103 atoms): 528 to 824 s each on 16 vCPUs (AMD EPYC, Intel Xeon)."]}